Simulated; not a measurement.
{"molecule": "IrCp(CO)(CNMe)", "what": "The cross section and rate for the ionisation of carbonyl(cyclopentadienyl)(methyl isocyanide)iridium by electrons, with its polarisability, in the gas", "formula": "C8H8IrNO", "ligands": {"Cp": "cyclopentadienyl", "CO": "carbonyl", "CNMe": "methyl isocyanide"}, "about": "Each species is calculated as one molecule in vacuum, in its lowest form found. Molecules are chosen to fill series, and some have never been made.", "series": ["The ions of MCp(CO)(CNMe), in the gas", "The ions of IrCp(CO)L (L neutral), in the gas"], "method": {"structure": "The lowest form found of the neutral, a singlet, from starts that the learned potential OrbMol-v2 proposed. It was relaxed in ωB97X-D3(BJ), in PySCF.", "cross_section": "The binary-encounter-Bethe (BEB) model of Kim and Rudd (Phys. Rev. A 50, 3954), a formula with no fitted constant, on the binding and kinetic energies of Hartree–Fock orbitals from PySCF 2.15.1. Those are in def2-TZVP. The level with the largest share (98%) of the orbital that ωB97X-D3(BJ)'s ion lacks is moved to ωB97M-V's vertical ionisation energy, as is any that lies above that, and the others keep Hartree–Fock's energies, which are often too deep. The rates depend strongly on those levels, so they're rougher than the peak. It's the total over all the ions that a collision gives, but leaves out excitation followed by autoionisation. Orbitals of like energies are listed together. Atoms beyond Ne have that basis uncontracted, and SBKJC core potentials, after Huo and Kim (Chem. Phys. Lett. 319, 576). Ionisation from those cores is left out.", "on_G₀W₀'s_levels": "The same sum, on ωB97X-D3(BJ)'s orbitals in that basis, with their binding energies from PySCF's G₀W₀ (density-fitted, by analytic continuation), and with no level moved. Each estimates a band of the photoelectron spectrum, without spin–orbit coupling, though beyond about 20 eV a real band often breaks up into satellites. Levels that DFT puts deeper than 40 eV only keep DFT's energies, and are marked so. A level's make-up is Löwdin's, in the free atoms' orbitals.", "dipole_and_polarisability": "ωB97M-V without its VV10 term, in PySCF, with all electrons in x2c-TZVPPall and diffuse functions. The polarisability is the electronic part alone, from the dipole in small static fields."}, "checks_against_measurements": ["On 1 measured peak cross section of a transition metal's compound, BEB on Hartree–Fock's levels is off by 0.30 Å² (2.0%), but that is too few to judge. BEB on G₀W₀'s levels is off by 9.7%.", "The rates, and the cross sections away from the peak, aren't checked.", "On 23 measured first photoelectron bands of transition metals' compounds (mostly closed shells), G₀W₀ is off by a mean of 0.25 eV (2.6%) and at most 0.7 eV, which passes the limit of 5% that was set beforehand. Their deeper levels aren't checked.", "On 16 measured polarisabilities (of hydrides, halides, three metallocenes and OsO4), ωB97M-V is off by a mean of 0.31 Å³ (3.6%), which passes the limit of 6% that was set beforehand, as do its trends. It had no case like this one, so this counts as unchecked."], "vertical_ionisation_energy_eV": {"ωB97M-V": 6.74, "PBE0-D3(BJ)": 6.72, "r²SCAN-D4": 6.7, "B2GP-PLYP-D3(BJ)": 6.82}, "Hartree–Fock_orbitals_[binding_eV,kinetic_eV,electrons]": [[6.9, 39.1, 2, "moved to the ionisation energy"], [9.1, 50.6, 2], [9.8, 34.3, 2], [10.0, 52.4, 2], [10.5, 53.8, 2], [11.1, 42.5, 2], [13.7, 38.3, 4], [14.5, 34.0, 4], [14.6, 36.6, 2], [15.1, 35.9, 2], [15.6, 34.8, 2], [16.2, 50.0, 4], [17.2, 48.0, 2], [17.5, 29.4, 4], [18.0, 47.0, 2], [19.6, 27.6, 2], [20.4, 35.8, 2], [20.4, 41.3, 4], [21.2, 58.3, 2], [26.5, 41.2, 4], [28.0, 43.5, 2], [32.3, 37.8, 2], [34.8, 57.9, 2], [39.4, 76.6, 2], [66.0, 59.9, 6], [113.4, 45.7, 2], [306.9, 436.0, 16], [424.4, 601.6, 2], [560.5, 794.4, 2]], "BEB_cross_section_Å²": {"8 eV": 0.375, "10 eV": 1.09, "12 eV": 2.49, "15 eV": 4.76, "20 eV": 9.53, "30 eV": 17.2, "50 eV": 23.9, "70 eV": 25.4, "100 eV": 25.0, "200 eV": 20.2, "500 eV": 12.0, "1000 eV": 7.35}, "its_peak": {"eV": 77, "Å²": 25.5}, "BEB_rate_coefficient_for_Maxwellian_electrons_m³_per_s": {"kT = 2 eV": {"value": 1.5e-15, "with_the_methods'_highest_and_lowest_ionisation_energies": [1.4e-15, 1.5e-15]}, "kT = 3 eV": {"value": 8e-15, "with_the_methods'_highest_and_lowest_ionisation_energies": [7.8e-15, 8.1e-15]}, "kT = 5 eV": {"value": 4e-14, "with_the_methods'_highest_and_lowest_ionisation_energies": [4e-14, 4e-14]}, "kT = 10 eV": {"value": 1.8e-13, "with_the_methods'_highest_and_lowest_ionisation_energies": [1.8e-13, 1.8e-13]}}, "on_G₀W₀'s_levels": {"G₀W₀_levels_[binding_eV,kinetic_eV,electrons,make-up]": [[6.7, 43.6, 2, "52% C 2p, 28% Ir 5d"], [7.5, 49.8, 2, "77% Ir 5d"], [8.4, 54.4, 2, "78% Ir 5d"], [9.1, 54.6, 2, "63% Ir 5d"], [9.5, 34.7, 2, "82% C 2p"], [10.2, 42.2, 2, "54% C 2p, 36% Ir 5d"], [12.6, 39.3, 4, "44% C 2p, 30% N 2p"], [13.2, 36.4, 6, "77% C 2p"], [13.6, 37.0, 2, "68% C 2p, 22% H 1s"], [14.1, 36.7, 2, "63% C 2p, 23% H 1s"], [14.4, 49.0, 4, "53% O 2p, 35% C 2p"], [15.2, 55.0, 2, "31% O 2p, 23% Ir 5d"], [15.7, 42.3, 2, "46% C 2p"], [16.1, 30.9, 4, "50% C 2p, 20% N 2p"], [17.6, 30.6, 2, "50% C 2p, 26% H 1s"], [18.1, 36.7, 2, "48% C 2p, 26% C 2s"], [18.1, 45.2, 6, "33% C 2p, 24% C 2s"], [22.6, 42.1, 4, "55% C 2s, 29% C 2p"], [24.7, 45.4, 2, "41% C 2s, 36% N 2p"], [27.1, 38.4, 2, "61% C 2s, 26% C 2p"], [29.5, 58.5, 2, "49% N 2s, 26% C 2s"], [33.1, 77.8, 2, "58% O 2s"], [58.9, 60.6, 4, "98% Ir 5p", "DFT's"], [59.7, 60.1, 2, "97% Ir 5p", "DFT's"], [102.3, 46.7, 2, "95% Ir 5s", "DFT's"], [280.7, 435.5, 16, "99% C 1s", "DFT's"], [393.1, 601.1, 2, "99% N 1s", "DFT's"], [523.8, 793.7, 2, "100% O 1s", "DFT's"]], "BEB_cross_section_Å²": {"8 eV": 0.457, "10 eV": 1.8, "12 eV": 3.62, "15 eV": 6.81, "20 eV": 13.0, "30 eV": 21.8, "50 eV": 28.8, "70 eV": 30.2, "100 eV": 29.4, "200 eV": 23.4, "500 eV": 13.8, "1000 eV": 8.38}, "its_peak": {"eV": 73, "Å²": 30.3}, "BEB_rate_coefficient_for_Maxwellian_electrons_m³_per_s": {"kT = 2 eV": 2.1e-15, "kT = 3 eV": 1.1e-14, "kT = 5 eV": 5.4e-14, "kT = 10 eV": 2.3e-13}, "agreement": "Its first level, at 6.67 eV, is 1% below ωB97M-V's vertical ionisation energy without its spin–orbit shift. Its peak is 19% above that on Hartree–Fock's levels, and its rate at kT = 3 eV is 42% above theirs."}, "in_ωB97M-V": {"dipole_moment_D": 3.9, "mean_polarisability_Å³": 21.1}, "atoms_in_ωB97X-D3(BJ)_Å": "Ir 0.000 0.000 0.000; C -1.020 0.136 2.048; C 0.389 0.212 2.221; C 0.870 1.415 1.583; C -0.237 2.061 0.981; C -1.399 1.245 1.222; H -1.681 -0.634 2.441; H 1.001 -0.491 2.785; H 1.901 1.764 1.575; H -0.214 2.994 0.422; H -2.414 1.480 0.903; C -0.861 -0.285 -1.603; O -1.405 -0.464 -2.606; C 1.378 -1.158 -0.599; N 2.225 -1.890 -0.938; C 3.351 -2.554 -1.488; H 3.017 -3.361 -2.157; H 3.973 -1.848 -2.059; H 3.955 -2.995 -0.681", "run_times": ["ωB97X-D3(BJ) relaxations of a neutral species, with its vibrations, and its single points in four functionals and with spin–orbit coupling, and its ions at that structure, its Hartree–Fock orbitals and its dipole in small fields, in PySCF (19 atoms): 1,014 s on 16 vCPUs (Intel Xeon).", "ωB97X-D3(BJ) single points of a neutral and its cation, with the neutral's Hartree–Fock orbitals and G0W0 levels, in PySCF (19 atoms): 274 s on 16 vCPUs (Intel Xeon)."]}